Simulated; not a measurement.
{"formula": "YAgTeSe", "space_group": "P2_1", "property": "Bader charges", "method": {"name": "r²SCAN+rVV10, with Bader's analysis of the density", "program": "our DFT code", "known_error": "In our tests on over 100 crystals, our DFT code's and VASP's mean charges of an element differed by 0.01 e in the median, and by about 0.3 e at most, in perchlorates, where our DFT code's match a calculation with all the electrons."}, "notes": ["A Bader charge is not an oxidation state: in a salt it's usually smaller, and in an alloy it also counts how the atoms share the space.", "Our own script averages the atoms' charges, and gives any maximum of the density on a bond between two like atoms of a non-metal or metalloid to those atoms.", "The values leave out spin–orbit coupling.", "The remaining notes are on the crystal's structure and ground state.", "r²SCAN+rVV10 puts Cu's and Ag's filled d levels too high, so such a compound's gap is typically 0.6 to 1.1 eV too narrow, and can close."], "values": {"mean_charges_e": {"Ag": 0.18, "Y": 1.92, "Te": -0.96, "Se": -1.14}, "mean_basin_volumes_Å3": {"Ag": 22.3, "Y": 15.6, "Te": 37.2, "Se": 31.7}}, "structure": {"cell": {"a": 4.435, "b": 6.944, "c": 6.935, "beta": 91.11}, "sites": [["Ag", "2a", 0.0024, 0, 0.2471], ["Y", "2a", 0.2107, 0.4832, 0.2757], ["Te", "2a", 0.2921, 0.1963, 0.9476], ["Se", "2a", 0.2717, 0.7889, 0.546]], "relaxed_in": "r²SCAN+rVV10", "starting_structure": "a calculated one from the Open Quantum Materials Database"}, "ground_state": {"method": "r²SCAN+rVV10", "program": "our DFT code", "energy_above_hull_meV_per_atom": 48, "magnetic_order": "none"}, "run_times": {"this_property": ["Our DFT code, r²SCAN+rVV10 single point with Bader charges (8 atoms, 180 k-points): 47 s on 4 vCPUs (AMD EPYC)."]}}